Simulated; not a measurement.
{"series": "Core levels after adsorption of SiMe2(NMe2)2 on bare silicides and aluminides", "what_changes": "the compound", "about": "These values are gathered from the members' own records, and the series may have further members that aren't given here. A pair of members is compared in the methods that have both. The methods disagree on it if two put it in opposite orders, each by more than any stated margin, and it's otherwise too close to tell if one is within that margin. Signs are counted likewise. A percentage is null where the mean size is within the margin. Agreement between methods doesn't show that they're right.", "quantities": [{"quantity": "Si 2p3/2 binding energy from the Fermi level, in eV", "methods_and_checks": ["Plane-wave PAW DFT in VASP 6.6.1, as the difference of total energies with and without a core hole, corrected on a surface for the hole's periodic images. Each functional takes the same structure, which r²SCAN+rVV10 in our DFT code relaxed, mostly from a learned potential's proposal. Each element's binding energies are tied to one measured line, so the functionals' agreement on their size shows little, and it's their changes between members that test them. The runs have a frozen core, and on our test molecules r²SCAN's 2p shifts of Al, Si, P and S were on average 6 to 7% larger than all-electron PySCF's, by up to 0.6 eV, and some metals' were off by as large a share or more. A small shift whose initial- and final-state parts nearly cancel can be off by a larger one. A member with unlike atoms of an element gives the sort that its note names. Unless the quantity names an element, that atom can be of another element from one member to the next, as the one that binds comes first. Outside metals each face has its own zero, its vacuum level, so a change of binding energy between faces includes that of their potentials, and spectra wouldn't show it as it stands. Members can differ in their site and coverage, and their own records have the known errors."], "members": [{"member": "bare C54-TiSi₂(001)", "note": "2p3/2 of Si in SiMe2(NMe2)2, bonded to 2 N and 2 C; its own record has a doubt; its sort is unchecked against measurements. With a hole in every cell the work function is under 2 eV, so the species probably draws too many electrons.", "r²SCAN": 102.19, "RPBE": 102.1, "PBEsol": 102.03}, {"member": "bare CoSi₂(111), ending in a Si–Co–Si trilayer", "note": "2p3/2 of Si in SiMe2(NMe2)2, bonded to 2 N and 2 C; its own record has a doubt; its sort is unchecked against measurements. With a hole in every cell the work function is under 2 eV, so the species probably draws too many electrons.", "r²SCAN": 102.41, "RPBE": 102.36, "PBEsol": 102.32}, {"member": "bare NiAl(110)", "note": "2p3/2 of Si in SiMe2(NMe2)2, bonded to 2 N and 2 C; its own record has a doubt; its sort is unchecked against measurements. With a hole in every cell the work function is under 2 eV, so the species probably draws too many electrons.", "r²SCAN": 102.25, "RPBE": 102.2, "PBEsol": 102.14}, {"member": "bare RuAl(110)", "note": "2p3/2 of Si in SiMe2(NMe2)2, bonded to 2 N and 2 C; its own record has a doubt; its sort is unchecked against measurements. With a hole in every cell the work function is under 2 eV, so the species probably draws too many electrons.", "r²SCAN": 101.88, "RPBE": 101.83, "PBEsol": 101.77}], "agreement": {"margin": 0.1, "all methods": {"on_each_member's_sign": {"agree": 4, "disagree": 0}, "on_each_pair's_order": {"agree": 5, "disagree": 0, "too_close_to_tell": 1}}, "RPBE against r²SCAN": {"on_each_member's_sign": {"agree": 4, "disagree": 0}, "on_each_pair's_order": {"agree": 5, "disagree": 0, "too_close_to_tell": 1}, "mean_difference": -0.06, "mean_absolute_difference_as_percent_of_the_mean_size": 0.1, "mean_absolute_difference_in_changes_between_members_as_percent_of_their_mean_size": 7.3}, "PBEsol against r²SCAN": {"on_each_member's_sign": {"agree": 4, "disagree": 0}, "on_each_pair's_order": {"agree": 5, "disagree": 0, "too_close_to_tell": 1}, "mean_difference": -0.117, "mean_absolute_difference_as_percent_of_the_mean_size": 0.1, "mean_absolute_difference_in_changes_between_members_as_percent_of_their_mean_size": 12.7}}}, {"quantity": "shift from free SiMe2(NMe2)2's Si bonded to 2 N and 2 C, in eV", "methods_and_checks": ["Plane-wave PAW DFT in VASP 6.6.1, as the difference of total energies with and without a core hole, corrected on a surface for the hole's periodic images. Each functional takes the same structure, which r²SCAN+rVV10 in our DFT code relaxed, mostly from a learned potential's proposal. Each element's binding energies are tied to one measured line, so the functionals' agreement on their size shows little, and it's their changes between members that test them. The runs have a frozen core, and on our test molecules r²SCAN's 2p shifts of Al, Si, P and S were on average 6 to 7% larger than all-electron PySCF's, by up to 0.6 eV, and some metals' were off by as large a share or more. A small shift whose initial- and final-state parts nearly cancel can be off by a larger one. A member with unlike atoms of an element gives the sort that its note names. Unless the quantity names an element, that atom can be of another element from one member to the next, as the one that binds comes first. Outside metals each face has its own zero, its vacuum level, so a change of binding energy between faces includes that of their potentials, and spectra wouldn't show it as it stands. Members can differ in their site and coverage, and their own records have the known errors."], "members": [{"member": "bare C54-TiSi₂(001)", "note": "2p3/2 of Si in SiMe2(NMe2)2, bonded to 2 N and 2 C; counted from free SiMe2(NMe2)2's Si bonded to 2 N and 2 C; its own record has a doubt; its sort is unchecked against measurements. With a hole in every cell the work function is under 2 eV, so the species probably draws too many electrons.", "r²SCAN": 0.01, "RPBE": -0.09, "PBEsol": -0.03}, {"member": "bare CoSi₂(111), ending in a Si–Co–Si trilayer", "note": "2p3/2 of Si in SiMe2(NMe2)2, bonded to 2 N and 2 C; counted from free SiMe2(NMe2)2's Si bonded to 2 N and 2 C; its own record has a doubt; its sort is unchecked against measurements. With a hole in every cell the work function is under 2 eV, so the species probably draws too many electrons.", "r²SCAN": 1.76, "RPBE": 1.56, "PBEsol": 1.61}, {"member": "bare NiAl(110)", "note": "2p3/2 of Si in SiMe2(NMe2)2, bonded to 2 N and 2 C; counted from free SiMe2(NMe2)2's Si bonded to 2 N and 2 C; its own record has a doubt; its sort is unchecked against measurements. With a hole in every cell the work function is under 2 eV, so the species probably draws too many electrons.", "r²SCAN": 1.14, "RPBE": 0.97, "PBEsol": 1.04}, {"member": "bare RuAl(110)", "note": "2p3/2 of Si in SiMe2(NMe2)2, bonded to 2 N and 2 C; counted from free SiMe2(NMe2)2's Si bonded to 2 N and 2 C; its own record has a doubt; its sort is unchecked against measurements. With a hole in every cell the work function is under 2 eV, so the species probably draws too many electrons.", "r²SCAN": 0.69, "RPBE": 0.56, "PBEsol": 0.67}], "agreement": {"margin": 0.1, "all methods": {"on_each_member's_sign": {"agree": 3, "disagree": 0, "too_close_to_tell": 1}, "on_each_pair's_order": {"agree": 6, "disagree": 0}}, "RPBE against r²SCAN": {"on_each_member's_sign": {"agree": 3, "disagree": 0, "too_close_to_tell": 1}, "on_each_pair's_order": {"agree": 6, "disagree": 0}, "mean_difference": -0.15, "mean_absolute_difference_as_percent_of_the_mean_size": 16.7, "mean_absolute_difference_in_changes_between_members_as_percent_of_their_mean_size": 6.0}, "PBEsol against r²SCAN": {"on_each_member's_sign": {"agree": 3, "disagree": 0, "too_close_to_tell": 1}, "on_each_pair's_order": {"agree": 6, "disagree": 0}, "mean_difference": -0.0775, "mean_absolute_difference_as_percent_of_the_mean_size": 8.6, "mean_absolute_difference_in_changes_between_members_as_percent_of_their_mean_size": 7.9}}}, {"quantity": "N 1s binding energy from the Fermi level, in eV", "methods_and_checks": ["Plane-wave PAW DFT in VASP 6.6.1, as the difference of total energies with and without a core hole, corrected on a surface for the hole's periodic images. Each functional takes the same structure, which r²SCAN+rVV10 in our DFT code relaxed, mostly from a learned potential's proposal. Each element's binding energies are tied to one measured line, so the functionals' agreement on their size shows little, and it's their changes between members that test them. The runs have a frozen core, and on our test molecules r²SCAN's 2p shifts of Al, Si, P and S were on average 6 to 7% larger than all-electron PySCF's, by up to 0.6 eV, and some metals' were off by as large a share or more. A small shift whose initial- and final-state parts nearly cancel can be off by a larger one. A member with unlike atoms of an element gives the sort that its note names. Unless the quantity names an element, that atom can be of another element from one member to the next, as the one that binds comes first. Outside metals each face has its own zero, its vacuum level, so a change of binding energy between faces includes that of their potentials, and spectra wouldn't show it as it stands. Members can differ in their site and coverage, and their own records have the known errors."], "members": [{"member": "bare C54-TiSi₂(001)", "note": "1s of N in SiMe2(NMe2)2, bonded to 2 C and Si, and to Ti of the surface; its own record has a doubt; its sort is unchecked against measurements. With a hole in every cell the work function is under 2 eV, so the species probably draws too many electrons.", "r²SCAN": 399.97, "RPBE": 399.91, "PBEsol": 400.0}, {"member": "bare CoSi₂(111), ending in a Si–Co–Si trilayer", "note": "1s of N in SiMe2(NMe2)2, bonded to 2 C and Si, and to Si of the surface; its sort is unchecked against measurements", "r²SCAN": 400.07, "RPBE": 400.08, "PBEsol": 400.19}, {"member": "bare NiAl(110)", "note": "1s of N in SiMe2(NMe2)2, bonded to 2 C and Si, and to Al of the surface; its own record has a doubt; its sort is unchecked against measurements. With a hole in every cell the work function is under 2 eV, so the species probably draws too many electrons.", "r²SCAN": 399.87, "RPBE": 399.86, "PBEsol": 399.95}, {"member": "bare RuAl(110)", "note": "1s of N in SiMe2(NMe2)2, bonded to 2 C and Si, and to Ru of the surface; its own record has a doubt; its sort is unchecked against measurements. With a hole in every cell the work function is under 2 eV, so the species probably draws too many electrons.", "r²SCAN": 399.63, "RPBE": 399.65, "PBEsol": 399.76}], "agreement": {"margin": 0.1, "all methods": {"on_each_member's_sign": {"agree": 4, "disagree": 0}, "on_each_pair's_order": {"agree": 4, "disagree": 0, "too_close_to_tell": 2}}, "RPBE against r²SCAN": {"on_each_member's_sign": {"agree": 4, "disagree": 0}, "on_each_pair's_order": {"agree": 4, "disagree": 0, "too_close_to_tell": 2}, "mean_difference": -0.01, "mean_absolute_difference_as_percent_of_the_mean_size": 0.0, "mean_absolute_difference_in_changes_between_members_as_percent_of_their_mean_size": 18.3}, "PBEsol against r²SCAN": {"on_each_member's_sign": {"agree": 4, "disagree": 0}, "on_each_pair's_order": {"agree": 4, "disagree": 0, "too_close_to_tell": 2}, "mean_difference": 0.09, "mean_absolute_difference_as_percent_of_the_mean_size": 0.0, "mean_absolute_difference_in_changes_between_members_as_percent_of_their_mean_size": 23.9}}}, {"quantity": "shift from free SiMe2(NMe2)2's N bonded to 2 C and Si, in eV", "methods_and_checks": ["Plane-wave PAW DFT in VASP 6.6.1, as the difference of total energies with and without a core hole, corrected on a surface for the hole's periodic images. Each functional takes the same structure, which r²SCAN+rVV10 in our DFT code relaxed, mostly from a learned potential's proposal. Each element's binding energies are tied to one measured line, so the functionals' agreement on their size shows little, and it's their changes between members that test them. The runs have a frozen core, and on our test molecules r²SCAN's 2p shifts of Al, Si, P and S were on average 6 to 7% larger than all-electron PySCF's, by up to 0.6 eV, and some metals' were off by as large a share or more. A small shift whose initial- and final-state parts nearly cancel can be off by a larger one. A member with unlike atoms of an element gives the sort that its note names. Unless the quantity names an element, that atom can be of another element from one member to the next, as the one that binds comes first. Outside metals each face has its own zero, its vacuum level, so a change of binding energy between faces includes that of their potentials, and spectra wouldn't show it as it stands. Members can differ in their site and coverage, and their own records have the known errors."], "members": [{"member": "bare C54-TiSi₂(001)", "note": "1s of N in SiMe2(NMe2)2, bonded to 2 C and Si, and to Ti of the surface; counted from free SiMe2(NMe2)2's N bonded to 2 C and Si; its own record has a doubt; its sort is unchecked against measurements. With a hole in every cell the work function is under 2 eV, so the species probably draws too many electrons.", "r²SCAN": 0.07, "RPBE": -0.03, "PBEsol": 0.04}, {"member": "bare CoSi₂(111), ending in a Si–Co–Si trilayer", "note": "1s of N in SiMe2(NMe2)2, bonded to 2 C and Si, and to Si of the surface; counted from free SiMe2(NMe2)2's N bonded to 2 C and Si; its sort is unchecked against measurements", "r²SCAN": 1.71, "RPBE": 1.53, "PBEsol": 1.57}, {"member": "bare NiAl(110)", "note": "1s of N in SiMe2(NMe2)2, bonded to 2 C and Si, and to Al of the surface; counted from free SiMe2(NMe2)2's N bonded to 2 C and Si; its own record has a doubt; its sort is unchecked against measurements. With a hole in every cell the work function is under 2 eV, so the species probably draws too many electrons.", "r²SCAN": 1.04, "RPBE": 0.87, "PBEsol": 0.95}, {"member": "bare RuAl(110)", "note": "1s of N in SiMe2(NMe2)2, bonded to 2 C and Si, and to Ru of the surface; counted from free SiMe2(NMe2)2's N bonded to 2 C and Si; its own record has a doubt; its sort is unchecked against measurements. With a hole in every cell the work function is under 2 eV, so the species probably draws too many electrons.", "r²SCAN": 0.73, "RPBE": 0.63, "PBEsol": 0.75}], "agreement": {"margin": 0.1, "all methods": {"on_each_member's_sign": {"agree": 3, "disagree": 0, "too_close_to_tell": 1}, "on_each_pair's_order": {"agree": 6, "disagree": 0}}, "RPBE against r²SCAN": {"on_each_member's_sign": {"agree": 3, "disagree": 0, "too_close_to_tell": 1}, "on_each_pair's_order": {"agree": 6, "disagree": 0}, "mean_difference": -0.137, "mean_absolute_difference_as_percent_of_the_mean_size": 15.5, "mean_absolute_difference_in_changes_between_members_as_percent_of_their_mean_size": 5.9}, "PBEsol against r²SCAN": {"on_each_member's_sign": {"agree": 3, "disagree": 0, "too_close_to_tell": 1}, "on_each_pair's_order": {"agree": 6, "disagree": 0}, "mean_difference": -0.06, "mean_absolute_difference_as_percent_of_the_mean_size": 7.9, "mean_absolute_difference_in_changes_between_members_as_percent_of_their_mean_size": 10.3}}}, {"quantity": "C 1s binding energy from the Fermi level, in eV", "methods_and_checks": ["Plane-wave PAW DFT in VASP 6.6.1, as the difference of total energies with and without a core hole, corrected on a surface for the hole's periodic images. Each functional takes the same structure, which r²SCAN+rVV10 in our DFT code relaxed, mostly from a learned potential's proposal. Each element's binding energies are tied to one measured line, so the functionals' agreement on their size shows little, and it's their changes between members that test them. The runs have a frozen core, and on our test molecules r²SCAN's 2p shifts of Al, Si, P and S were on average 6 to 7% larger than all-electron PySCF's, by up to 0.6 eV, and some metals' were off by as large a share or more. A small shift whose initial- and final-state parts nearly cancel can be off by a larger one. A member with unlike atoms of an element gives the sort that its note names. Unless the quantity names an element, that atom can be of another element from one member to the next, as the one that binds comes first. Outside metals each face has its own zero, its vacuum level, so a change of binding energy between faces includes that of their potentials, and spectra wouldn't show it as it stands. Members can differ in their site and coverage, and their own records have the known errors."], "members": [{"member": "bare C54-TiSi₂(001)", "note": "1s of C in SiMe2(NMe2)2, bonded to 3 H and N; its sort is unchecked against measurements", "r²SCAN": 286.31, "RPBE": 286.22, "PBEsol": 286.17}, {"member": "bare CoSi₂(111), ending in a Si–Co–Si trilayer", "note": "1s of C in SiMe2(NMe2)2, bonded to 3 H and N; its own record has a doubt; its sort is unchecked against measurements. With a hole in every cell the work function is under 2 eV, so the species probably draws too many electrons.", "r²SCAN": 285.89, "RPBE": 285.88, "PBEsol": 285.85}, {"member": "bare NiAl(110)", "note": "1s of C in SiMe2(NMe2)2, bonded to 3 H and N; its own record has a doubt; its sort is unchecked against measurements. With a hole in every cell the work function is under 2 eV, so the species probably draws too many electrons.", "r²SCAN": 286.14, "RPBE": 286.1, "PBEsol": 286.04}, {"member": "bare RuAl(110)", "note": "1s of C in SiMe2(NMe2)2, bonded to 3 H and N; its own record has a doubt; its sort is unchecked against measurements. With a hole in every cell the work function is under 2 eV, so the species probably draws too many electrons.", "r²SCAN": 285.91, "RPBE": 285.87, "PBEsol": 285.82}], "agreement": {"margin": 0.1, "all methods": {"on_each_member's_sign": {"agree": 4, "disagree": 0}, "on_each_pair's_order": {"agree": 5, "disagree": 0, "too_close_to_tell": 1}}, "RPBE against r²SCAN": {"on_each_member's_sign": {"agree": 4, "disagree": 0}, "on_each_pair's_order": {"agree": 5, "disagree": 0, "too_close_to_tell": 1}, "mean_difference": -0.045, "mean_absolute_difference_as_percent_of_the_mean_size": 0.0, "mean_absolute_difference_in_changes_between_members_as_percent_of_their_mean_size": 16.1}, "PBEsol against r²SCAN": {"on_each_member's_sign": {"agree": 4, "disagree": 0}, "on_each_pair's_order": {"agree": 5, "disagree": 0, "too_close_to_tell": 1}, "mean_difference": -0.0925, "mean_absolute_difference_as_percent_of_the_mean_size": 0.0, "mean_absolute_difference_in_changes_between_members_as_percent_of_their_mean_size": 20.8}}}, {"quantity": "shift from free SiMe2(NMe2)2's C bonded to 3 H and N, in eV", "methods_and_checks": ["Plane-wave PAW DFT in VASP 6.6.1, as the difference of total energies with and without a core hole, corrected on a surface for the hole's periodic images. Each functional takes the same structure, which r²SCAN+rVV10 in our DFT code relaxed, mostly from a learned potential's proposal. Each element's binding energies are tied to one measured line, so the functionals' agreement on their size shows little, and it's their changes between members that test them. The runs have a frozen core, and on our test molecules r²SCAN's 2p shifts of Al, Si, P and S were on average 6 to 7% larger than all-electron PySCF's, by up to 0.6 eV, and some metals' were off by as large a share or more. A small shift whose initial- and final-state parts nearly cancel can be off by a larger one. A member with unlike atoms of an element gives the sort that its note names. Unless the quantity names an element, that atom can be of another element from one member to the next, as the one that binds comes first. Outside metals each face has its own zero, its vacuum level, so a change of binding energy between faces includes that of their potentials, and spectra wouldn't show it as it stands. Members can differ in their site and coverage, and their own records have the known errors."], "members": [{"member": "bare C54-TiSi₂(001)", "note": "1s of C in SiMe2(NMe2)2, bonded to 3 H and N; counted from free SiMe2(NMe2)2's C bonded to 3 H and N; its sort is unchecked against measurements", "r²SCAN": -0.97, "RPBE": -1.08, "PBEsol": -1.0}, {"member": "bare CoSi₂(111), ending in a Si–Co–Si trilayer", "note": "1s of C in SiMe2(NMe2)2, bonded to 3 H and N; counted from free SiMe2(NMe2)2's C bonded to 3 H and N; its own record has a doubt; its sort is unchecked against measurements. With a hole in every cell the work function is under 2 eV, so the species probably draws too many electrons.", "r²SCAN": 0.14, "RPBE": -0.03, "PBEsol": 0.03}, {"member": "bare NiAl(110)", "note": "1s of C in SiMe2(NMe2)2, bonded to 3 H and N; counted from free SiMe2(NMe2)2's C bonded to 3 H and N; its own record has a doubt; its sort is unchecked against measurements. With a hole in every cell the work function is under 2 eV, so the species probably draws too many electrons.", "r²SCAN": -0.07, "RPBE": -0.25, "PBEsol": -0.16}, {"member": "bare RuAl(110)", "note": "1s of C in SiMe2(NMe2)2, bonded to 3 H and N; counted from free SiMe2(NMe2)2's C bonded to 3 H and N; its own record has a doubt; its sort is unchecked against measurements. With a hole in every cell the work function is under 2 eV, so the species probably draws too many electrons.", "r²SCAN": -0.38, "RPBE": -0.52, "PBEsol": -0.4}], "agreement": {"margin": 0.1, "all methods": {"on_each_member's_sign": {"agree": 2, "disagree": 0, "too_close_to_tell": 2}, "on_each_pair's_order": {"agree": 6, "disagree": 0}}, "RPBE against r²SCAN": {"on_each_member's_sign": {"agree": 2, "disagree": 0, "too_close_to_tell": 2}, "on_each_pair's_order": {"agree": 6, "disagree": 0}, "mean_difference": -0.15, "mean_absolute_difference_as_percent_of_the_mean_size": 38.5, "mean_absolute_difference_in_changes_between_members_as_percent_of_their_mean_size": 6.6}, "PBEsol against r²SCAN": {"on_each_member's_sign": {"agree": 2, "disagree": 0, "too_close_to_tell": 2}, "on_each_pair's_order": {"agree": 6, "disagree": 0}, "mean_difference": -0.0625, "mean_absolute_difference_as_percent_of_the_mean_size": 16.0, "mean_absolute_difference_in_changes_between_members_as_percent_of_their_mean_size": 9.1}}}, {"quantity": "shift from free SiMe2(NMe2)2's C bonded to 3 H and Si, in eV", "methods_and_checks": ["Plane-wave PAW DFT in VASP 6.6.1, as the difference of total energies with and without a core hole, corrected on a surface for the hole's periodic images. Each functional takes the same structure, which r²SCAN+rVV10 in our DFT code relaxed, mostly from a learned potential's proposal. Each element's binding energies are tied to one measured line, so the functionals' agreement on their size shows little, and it's their changes between members that test them. The runs have a frozen core, and on our test molecules r²SCAN's 2p shifts of Al, Si, P and S were on average 6 to 7% larger than all-electron PySCF's, by up to 0.6 eV, and some metals' were off by as large a share or more. A small shift whose initial- and final-state parts nearly cancel can be off by a larger one. A member with unlike atoms of an element gives the sort that its note names. Unless the quantity names an element, that atom can be of another element from one member to the next, as the one that binds comes first. Outside metals each face has its own zero, its vacuum level, so a change of binding energy between faces includes that of their potentials, and spectra wouldn't show it as it stands. Members can differ in their site and coverage, and their own records have the known errors."], "members": [{"member": "bare C54-TiSi₂(001)", "note": "1s of C in SiMe2(NMe2)2, bonded to 3 H and Si; counted from free SiMe2(NMe2)2's C bonded to 3 H and Si; its own record has a doubt; its sort is unchecked against measurements. With a hole in every cell the work function is under 2 eV, so the species probably draws too many electrons.", "r²SCAN": -0.67, "RPBE": -0.77, "PBEsol": -0.7}, {"member": "bare CoSi₂(111), ending in a Si–Co–Si trilayer", "note": "1s of C in SiMe2(NMe2)2, bonded to 3 H and Si; counted from free SiMe2(NMe2)2's C bonded to 3 H and Si; its own record has a doubt; its sort is unchecked against measurements. With a hole in every cell the work function is under 2 eV, so the species probably draws too many electrons.", "r²SCAN": 0.64, "RPBE": 0.47, "PBEsol": 0.52}, {"member": "bare NiAl(110)", "note": "1s of C in SiMe2(NMe2)2, bonded to 3 H and Si; counted from free SiMe2(NMe2)2's C bonded to 3 H and Si; its own record has a doubt; its sort is unchecked against measurements. With a hole in every cell the work function is under 2 eV, so the species probably draws too many electrons.", "r²SCAN": 0.24, "RPBE": 0.08, "PBEsol": 0.16}, {"member": "bare RuAl(110)", "note": "1s of C in SiMe2(NMe2)2, bonded to 3 H and Si; counted from free SiMe2(NMe2)2's C bonded to 3 H and Si; its own record has a doubt; its sort is unchecked against measurements. With a hole in every cell the work function is under 2 eV, so the species probably draws too many electrons.", "r²SCAN": -0.3, "RPBE": -0.44, "PBEsol": -0.34}], "agreement": {"margin": 0.1, "all methods": {"on_each_member's_sign": {"agree": 3, "disagree": 0, "too_close_to_tell": 1}, "on_each_pair's_order": {"agree": 6, "disagree": 0}}, "RPBE against r²SCAN": {"on_each_member's_sign": {"agree": 3, "disagree": 0, "too_close_to_tell": 1}, "on_each_pair's_order": {"agree": 6, "disagree": 0}, "mean_difference": -0.143, "mean_absolute_difference_as_percent_of_the_mean_size": 30.8, "mean_absolute_difference_in_changes_between_members_as_percent_of_their_mean_size": 5.1}, "PBEsol against r²SCAN": {"on_each_member's_sign": {"agree": 4, "disagree": 0}, "on_each_pair's_order": {"agree": 6, "disagree": 0}, "mean_difference": -0.0675, "mean_absolute_difference_as_percent_of_the_mean_size": 14.6, "mean_absolute_difference_in_changes_between_members_as_percent_of_their_mean_size": 6.9}}}, {"quantity": "shift from the substrate's own line, of a surface atom that the species has changed, in eV", "methods_and_checks": ["Plane-wave PAW DFT in VASP 6.6.1, as the difference of total energies with and without a core hole, corrected on a surface for the hole's periodic images. Each functional takes the same structure, which r²SCAN+rVV10 in our DFT code relaxed, mostly from a learned potential's proposal. Each element's binding energies are tied to one measured line, so the functionals' agreement on their size shows little, and it's their changes between members that test them. The runs have a frozen core, and on our test molecules r²SCAN's 2p shifts of Al, Si, P and S were on average 6 to 7% larger than all-electron PySCF's, by up to 0.6 eV, and some metals' were off by as large a share or more. A small shift whose initial- and final-state parts nearly cancel can be off by a larger one. A member with unlike atoms of an element gives the sort that its note names. Unless the quantity names an element, that atom can be of another element from one member to the next, as the one that binds comes first. Outside metals each face has its own zero, its vacuum level, so a change of binding energy between faces includes that of their potentials, and spectra wouldn't show it as it stands. Members can differ in their site and coverage, and their own records have the known errors."], "members": [{"member": "bare C54-TiSi₂(001)", "note": "2p3/2 of surface Ti bonded to 8 Si, and to N of the species; its sort is unchecked against measurements", "r²SCAN": 0.75, "RPBE": 0.69, "PBEsol": 0.69}, {"member": "bare CoSi₂(111), ending in a Si–Co–Si trilayer", "note": "2p3/2 of surface Si bonded to 3 Co and Si, and to N of the species; its sort is unchecked against measurements", "r²SCAN": -0.05, "RPBE": -0.06, "PBEsol": -0.03}, {"member": "bare NiAl(110)", "note": "2p3/2 of surface Al bonded to 6 Ni and 2 Al, and to N of the species; its sort is unchecked against measurements", "r²SCAN": 0.25, "RPBE": 0.26, "PBEsol": 0.28}, {"member": "bare RuAl(110)", "note": "3d5/2 of surface Ru bonded to 6 Al and 4 Ru, and to N of the species; its sort is unchecked against measurements", "r²SCAN": 0.16, "RPBE": 0.14, "PBEsol": 0.16}], "agreement": {"margin": 0.1, "all methods": {"on_each_member's_sign": {"agree": 3, "disagree": 0, "too_close_to_tell": 1}, "on_each_pair's_order": {"agree": 5, "disagree": 0, "too_close_to_tell": 1}}, "RPBE against r²SCAN": {"on_each_member's_sign": {"agree": 3, "disagree": 0, "too_close_to_tell": 1}, "on_each_pair's_order": {"agree": 5, "disagree": 0, "too_close_to_tell": 1}, "mean_difference": -0.02, "mean_absolute_difference_as_percent_of_the_mean_size": 8.3, "mean_absolute_difference_in_changes_between_members_as_percent_of_their_mean_size": 8.8}, "PBEsol against r²SCAN": {"on_each_member's_sign": {"agree": 3, "disagree": 0, "too_close_to_tell": 1}, "on_each_pair's_order": {"agree": 5, "disagree": 0, "too_close_to_tell": 1}, "mean_difference": -0.0025, "mean_absolute_difference_as_percent_of_the_mean_size": 9.1, "mean_absolute_difference_in_changes_between_members_as_percent_of_their_mean_size": 11.6}}}]}